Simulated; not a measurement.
{"formula": "SrAg2GeSeS3", "space_group": "P1", "property": "effective masses", "method": {"name": "r²SCAN without spin–orbit coupling or phonons, as the bare bands' conductivity masses, averaged over each edge's carriers at 300 K", "program": "The DFT code and BoltzTraP2 26.3.1"}, "notes": ["A carrier's mass is the harmonic mean over directions.", "The distance to the next band is the least at one k-point, among the states within 0.1 eV of the edge.", "Coordinates of k are in the reciprocal axes of the conventional cell.", "The remaining notes are on the crystal's structure and ground state.", "r²SCAN puts Cu's and Ag's filled d levels too high, so such a compound's gap is typically 0.6 to 1.1 eV too narrow, and can close."], "caution": "Some of these results are doubtful; see the notes after them.", "values": {"electron_mass_mₑ": 0.27, "electron_masses_by_direction_mₑ": {"at 2° from [101]": 0.19, "at 2° from [011]": 0.27, "at 3° from [110]": 0.43}, "electron_density_of_states_mass_mₑ": 0.27, "effective_density_of_conduction_states_at_300_K_per_cm3": 3.6e+18, "conduction_bottom_at": "Γ", "distance_to_the_next_conduction_band_eV": 1.48, "hole_mass_mₑ": 0.44, "hole_masses_by_direction_mₑ": {"at 20° from [101]": 0.33, "at 22° from [011]": 0.38, "at 6° from [110]": 0.87}, "hole_density_of_states_mass_mₑ": 0.46, "effective_density_of_valence_states_at_300_K_per_cm3": 7.9e+18, "valence_top_at": "zone-boundary point k = (0.5, 0.5, −0.5)", "distance_to_the_next_valence_band_eV": 1.71}, "structure": {"cell": {"a": 6.221, "b": 6.255, "c": 6.255, "alpha": 111.7, "beta": 113.12, "gamma": 103.1}, "sites": [["Ag", "1a", 0, 0, 0], ["Ag", "1a", 0.4048, 0.375, -0.0014], ["Sr", "1a", 0.205, 0.6921, 0.4932], ["Ge", "1a", 0.718, 0.2068, 0.5087], ["Se", "1a", 0.354, 0.8391, 0.1128], ["S", "1a", 0.0684, 0.1817, 0.5084], ["S", "1a", 0.6867, 0.5501, 0.4977], ["S", "1a", 0.7314, 0.22, 0.8741]], "relaxed_in": "r²SCAN", "starting_structure": "a calculated one from the Open Quantum Materials Database"}, "ground_state": {"method": "r²SCAN", "program": "dft", "energy_above_hull_meV_per_atom": 5, "magnetic_order": "none"}, "notes_on_the_results": {"notes": ["The gap of these bands, 0.72 eV, is well under HSE06's with spin–orbit coupling, 1.25, so a light band's mass is probably too light."], "on_the_method": {"known_error": "These bands' gap is far from HSE06's, which our tests don't cover, and a light band's mass can then be off by a factor of two or more."}}, "run_times": {"this_property": ["r²SCAN single point with band energies, 5 runs (8 atoms, 5×5×5 k-mesh): from 15 s (bands at 260 k-points) to 22 s (bands at 269 k-points) on 16 vCPUs (AMD EPYC), summing to 91 s.", "BoltzTraP2, band interpolation and Boltzmann transport (8 atoms, 2 bands, 649 irreducible k-points): 10 s on 4 vCPUs (AMD EPYC).", "Together these used 25 vCPU-minutes."]}}